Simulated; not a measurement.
{"formula": "CrTeSe4", "space_group": "C2/m", "property": "phonon spectrum", "method": {"name": "harmonic phonons by finite displacements in r²SCAN+rVV10", "program": "The DFT code for the forces and phonopy 4.13 for the interpolation, with our own scripts for the force constants and sums", "known_error": "In our tests on crystals that r²SCAN makes magnetic metals, the highest optical frequency at Γ, without any longitudinal shift, was typically 4% from the measured one and at worst 19% (12 crystals), but it gave a stable ferromagnet (hcp Co) a large imaginary mode in two programs."}, "notes": ["The force constants are from frozen waves at 6 distinct wavevectors, on a superlattice that is at least 7 Å across. The softest waves were calculated again with more k-points.", "The electrons are smeared by 0.15 eV, which weakens any anomaly that comes from the Fermi surface.", "The sums over the modes are given whether or not the crystal survives to each temperature, and leave out anharmonicity, thermal expansion, the electrons' part and the spins' part.", "The k-points can move a metal's low modes far: in our tests a denser mesh raised one by half in one metal, and made a large imaginary one real in another.", "An instability that the Fermi surface causes between the calculated wavevectors could be missed, as could a weak one to a uniform strain.", "The Debye temperature is that of a Debye spectrum with the same mean frequency, and can lie far from the usual one, which rests on the sound waves.", "The dispersion's lines are in the reciprocal axes of the conventional cell, and run from Γ up to the wave that doubles the primitive cell. A point with * is interpolated, which is least sure for the lowest branches, and can make a real mode imaginary. On a superlattice under 10 Å across, a low mode with * can be off by half or more, as one was in our test of HfVGe.", "Wavevectors q are in the reciprocal axes of the conventional cell.", "The values leave out spin–orbit coupling.", "The remaining notes are on the crystal's structure and ground state.", "r²SCAN+rVV10 can give a metal moments that are too large, or that the real one lacks, and can choose the wrong order."], "caution": "Some of these results are doubtful; see the notes after them.", "values": {"has_imaginary_modes": false, "highest_frequency_cm-1": 280, "optical_frequencies_at_gamma_cm-1": [75, 81, 117, 128, 132, 139, 148, 162, 167, 169, 180, 204, 223, 259, 278], "frequencies_at_zone_boundary_cm-1": {"q = (1, 0, 0)": [22, 29, 38, 83, 86, 129, 130, 134, 143, 144, 161, 164, 166, 178, 210, 225, 262, 280], "q = (1, 0, 1/2)": [29, 39, 55, 66, 98, 106, 110, 134, 140, 151, 159, 172, 177, 188, 220, 220, 259, 268], "q = (0, 0, 1/2)": [47, 54, 58, 72, 101, 102, 128, 132, 142, 147, 153, 171, 180, 184, 220, 230, 260, 269], "q = (1/2, 1/2, 0)": [58, 86, 88, 109, 122, 129, 131, 136, 142, 156, 158, 164, 169, 177, 197, 225, 251, 257], "q = (1/2, 1/2, 1/2)": [60, 80, 90, 94, 122, 133, 135, 139, 144, 147, 156, 157, 160, 172, 186, 226, 259, 269]}, "dispersion_cm-1": {"(ζ, 0, 0)": {"ζ = 0": [0, 0, 0, 75, 81, 117, 128, 132, 139, 148, 162, 167, 169, 180, 204, 223, 259, 278], "ζ = 1/4*": [9, 11, 15, 76, 82, 119, 128, 132, 139, 148, 162, 166, 169, 179, 205, 223, 259, 279], "ζ = 1/2*": [16, 20, 27, 79, 84, 124, 128, 131, 141, 147, 162, 165, 168, 179, 207, 224, 261, 279], "ζ = 3/4*": [21, 26, 35, 82, 86, 128, 130, 131, 143, 146, 162, 164, 166, 178, 209, 224, 262, 280], "ζ = 1": [22, 29, 38, 83, 86, 129, 130, 134, 143, 144, 161, 164, 166, 178, 210, 225, 262, 280]}, "(0, ζ, 0)": {"ζ = 0": [0, 0, 0, 75, 81, 117, 128, 132, 139, 148, 162, 167, 169, 180, 204, 223, 259, 278], "ζ = 1/4*": [42, 46, 87, 96, 120, 121, 132, 136, 139, 139, 156, 170, 170, 178, 190, 241, 245, 262], "ζ = 1/2*": [58, 84, 91, 109, 122, 129, 131, 136, 142, 155, 161, 161, 170, 178, 197, 225, 252, 257], "ζ = 3/4*": [49, 61, 83, 96, 123, 124, 136, 138, 140, 144, 160, 166, 168, 177, 192, 241, 247, 263], "ζ = 1": [22, 29, 38, 83, 86, 129, 130, 134, 143, 144, 161, 164, 166, 178, 210, 225, 262, 280]}, "(0, 0, ζ)": {"ζ = 0": [0, 0, 0, 75, 81, 117, 128, 132, 139, 148, 162, 167, 169, 180, 204, 223, 259, 278], "ζ = 1/8*": [9, 20, 31, 74, 80, 119, 125, 132, 141, 148, 158, 168, 173, 180, 207, 222, 260, 277], "ζ = 1/4*": [21, 38, 60, 71, 78, 120, 122, 132, 144, 148, 155, 168, 178, 181, 215, 221, 261, 274], "ζ = 3/8*": [35, 52, 63, 75, 84, 113, 126, 132, 143, 147, 154, 170, 179, 184, 220, 225, 261, 270], "ζ = 1/2": [47, 54, 58, 72, 101, 102, 128, 132, 142, 147, 153, 171, 180, 184, 220, 230, 260, 269]}}, "density_of_states": {"bin_width_cm-1": 20, "percent_of_modes": [0, 2, 6, 5, 8, 5, 19, 14, 16, 4, 2, 5, 7, 4]}, "mean_frequency_cm-1": 149, "mean_frequency_by_element_cm-1": {"Cr": 220, "Te": 125, "Se": 137}, "debye_temperature_of_the_mean_frequency_K": 286, "widest_gap_cm-1": 0, "zero_point_energy_meV_per_atom": 27.7, "vibrational_free_energy_meV_per_atom": {"50 K": 27, "100 K": 22, "200 K": 1, "298 K": -31, "600 K": -175, "1000 K": -424}, "vibrational_entropy_J_per_K_mol_atoms": {"50 K": 4.3, "100 K": 13.2, "200 K": 27.1, "298 K": 36.4, "600 K": 53.3, "1000 K": 66.0}, "isochoric_heat_capacity_J_per_K_mol_atoms": {"50 K": 8.3, "100 K": 17.1, "200 K": 22.4, "298 K": 23.7, "600 K": 24.6, "1000 K": 24.8}, "isochoric_specific_heat_at_298_K_J_per_g_K": 0.288, "mean_on_site_force_constant_N_per_m": {"Cr": 161, "Te": 146, "Se": 97}, "rms_displacement_along_one_axis_at_298_K_Å": {"Cr": 0.093, "Te": 0.102, "Se": 0.102}, "rms_displacement_along_one_axis_at_0_K_Å": {"Cr": 0.043, "Te": 0.038, "Se": 0.043}, "rms_displacement_by_axis_at_298_K_Å": {"Cr": {"a": 0.108, "b": 0.08, "c": 0.08}, "Te": {"a": 0.117, "b": 0.083, "c": 0.087}, "Se": {"a": 0.109, "b": 0.092, "c": 0.099}}}, "structure": {"cell": {"a": 13.38, "b": 3.734, "c": 6.553, "beta": 117.47}, "sites": [["Cr", "2a", 0, 0, 0], ["Te", "2d", 0, 0.5, 0.5], ["Se", "4i", 0.1307, 0, 0.8179], ["Se", "4i", 0.38, 0, 0.7372]], "relaxed_in": "r²SCAN+rVV10", "starting_structure": "a calculated one from the Alexandria database"}, "ground_state": {"method": "r²SCAN+rVV10", "program": "dft", "energy_above_hull_meV_per_atom": 19, "magnetic_order": "antiferromagnetic", "kind_of_order_is_decided_in_this_method": false}, "notes_on_the_results": {"notes": ["The zone's boundary is listed only where a wave doubles the cell. The softest mode there has 57% of its kinetic energy on Se, 32% on Te and 10% on Cr, and moves the atoms mostly along b. Te moves furthest.", "The spectrum has no gap wider than 6 cm⁻¹.", "The displacements are rough, since they rest on long waves that slide layers, chains or molecules past one another.", "It's calculated as a metal, without LO–TO splitting, so if the real crystal has a gap, the top of each band of modes may be too low.", "The forces are those of its calculated antiferromagnetic order at 0 K.", "The remaining notes are on the crystal's structure and ground state.", "Another structure of this formula, one from Alexandria in space group P2/m, lies 5 meV per atom below the crystal.", "The magnetic order is undecided, since the lowest states are too close to rank with confidence.", "The ground state's bands, in r²SCAN+rVV10, touch or overlap only slightly, and that functional can close a real gap."]}, "run_times": {"this_property": ["r²SCAN+rVV10 single point, 67 runs (spin-polarised): from 32 s (12 atoms, 336 k-points) to 7.4 min (24 atoms, 168 k-points) on 16 vCPUs, summing to 3.2 h.", "phonopy, phonon spectrum and thermal properties from given force constants (6 atoms): 1 s on 4 vCPUs (AMD EPYC).", "phonopy, phonon density of states from given force constants (6 atoms): 1 s on 4 vCPUs (AMD EPYC).", "phonopy, phonon dispersion from given force constants (6 atoms): 1 s on 4 vCPUs (AMD EPYC).", "Together these used 51 vCPU-hours."]}}